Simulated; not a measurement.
{"formula": "Ga(SO4)F", "space_group": "P-1", "property": "band gap under pressure", "method": {"name": "r²SCAN, from cells of slightly less and more volume with the shape and atoms relaxed, at 0 K", "program": "dft", "known_error": "In our tests of r²SCAN on nine mostly stiff crystals without moments, the gap's dE/d ln V was on average 1.0 eV from the measured one and its dE/dP 7 meV per GPa, though a soft crystal's error per GPa can be many times that."}, "notes": ["The remaining notes are on the crystal's structure and ground state.", "The gap in r²SCAN is typically 20 to 30% too narrow, by our tests."], "values": {"gap_slope_with_pressure_meV_per_GPa": null, "gap_slope_with_log_volume_eV": null, "least_direct_gap_slope_with_log_volume_eV": null, "hydrostatic_bulk_modulus_GPa": null}, "structure": {"cell": {"a": 5.101, "b": 5.053, "c": 7.24, "alpha": 67.61, "beta": 68.44, "gamma": 83.83}, "sites": [["Ga", "1a", 0, 0, 0], ["Ga", "1g", 0, 0.5, 0.5], ["S", "2i", 0.3595, 0.0698, 0.2616], ["O", "2i", 0.2403, 0.2016, 0.4229], ["O", "2i", 0.2159, 0.1703, 0.1045], ["O", "2i", 0.3392, 0.8433, 0.8468], ["O", "2i", 0.3325, 0.7541, 0.369], ["F", "2i", 0.0627, 0.351, 0.7628]], "relaxed_in": "r²SCAN", "starting_structure": "a calculated one from the Open Quantum Materials Database"}, "ground_state": {"method": "r²SCAN", "program": "dft", "energy_above_hull_meV_per_atom": 0, "band_gap_eV": 5.28, "magnetic_order": "none"}, "notes_on_the_results": {"notes": ["Under pressure the cell's shape doesn't follow smoothly, so the numbers that follow may be far off, and don't count as results. With 2% less and more volume (steps of 0.02 in ln V), and the shape and atoms relaxed, the pressure changes by +2.20 and −0.43 GPa, which is a bulk modulus of 65.9 GPa. Each 1% of volume changes a by 0.48%, b by 0.45% and c by 0.74%, and the angles too. The r²SCAN gap changes by +152 meV when squeezed and by −150 meV when stretched, so dE/d ln V is −7.55 eV and dE/dP is 114.5 meV per GPa. The gap stays direct, so the least direct gap has nearly the same slope."]}, "run_times": {"this_property": ["r²SCAN relaxation in a fixed cell, 11 runs (14 atoms, 280 k-points): from 21 s (4 steps) to 41 s (9 steps) on 16 vCPUs (AMD EPYC), summing to 5.2 min.", "r²SCAN single point with band energies, 3 runs (14 atoms, 72 k-points, bands at 92 k-points): 6 to 8 s each on 16 vCPUs (AMD EPYC), summing to 20 s.", "Together these used 88 vCPU-minutes."]}}